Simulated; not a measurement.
{"formula": "Rh2CuSn", "space_group": "P4/mmm", "property": "Mössbauer parameters", "of": {"nucleus": "119Sn"}, "method": {"name": "r²SCAN", "program": "dft", "known_error": "In our tests its isomer shifts missed 27 measured ones by 0.12 mm/s on average, and its splittings were typically a quarter off, and too large for tin(II)."}, "notes": ["The parameters are for atoms at rest. Velocities are for the γ ray of 23.87 keV. The splitting has the sign of eQVzz, for the excited level's tabulated quadrupole moment Q of −132 mb (Stone, IAEA, INDC(NDS)-0833, 2021).", "The isomer shift is against CaSnO₃ or SnO₂, from the density at the nucleus by a straight line that is fitted to the measured shifts of 27 sites. How well it ranks similar crystals hasn't been tested.", "Spin–orbit coupling is left out, which can move the gradients at and beside Sn. In our tests it moved some heavy elements' by next to nothing, and Bi's in Bi₂Se₃ by over half."], "values": {"sites": {"Sn": {"isomer_shift_mm_per_s": 1.34, "quadrupole_splitting_mm_per_s": -0.44, "Vzz_1e21_V_per_m2": 5.34, "asymmetry": 0, "Vzz_axis": "along c"}}}, "structure": {"cell": {"a": 4.298, "c": 3.172}, "sites": [["Rh", "2e", 0, 0.5, 0.5], ["Cu", "1a", 0, 0, 0], ["Sn", "1c", 0.5, 0.5, 0]], "relaxed_in": "r²SCAN", "starting_structure": "a calculated one from the Open Quantum Materials Database"}, "ground_state": {"method": "r²SCAN", "program": "dft", "energy_above_hull_meV_per_atom": 100, "magnetic_order": "none"}, "notes_on_the_results": {"notes": ["By Löwdin's projections, Sn's valence shell holds 1.28 s and 2.69 p electrons, of which the p orbital along the axis of Vzz holds 0.80 electrons, and the two across it 0.94 each on average. These counts move charge from anions to cations, so they compare only between sites with like neighbours, and to about 0.03 electron. In our tests an imbalance of under 0.2 electron followed the gradient poorly. In a few test crystals an s electron was worth about +3.6 mm/s of shift, and a p electron −0.4.", "The remaining notes are on the crystal's structure and ground state.", "The crystal lies 100 meV per atom above another structure of this formula, a measured one (COD 1525353) in space group Fm-3m."]}, "run_times": {"this_property": ["r²SCAN single point with electric field gradients (4 atoms, 16,900 k-points): 33 s on 16 vCPUs (Intel Xeon).", "r²SCAN single point with electric field gradients (4 atoms, 6,656 k-points): 48 s on 4 vCPUs (Intel Xeon).", "r²SCAN single point (4 atoms, 3,388 k-points): 34 s on 4 vCPUs (Intel Xeon).", "Together these used 14 vCPU-minutes."]}}